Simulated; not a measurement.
{"formula": "ScZr2Au", "space_group": "P4mm", "property": "optical response and colour of a metal", "method": {"name": "r²SCAN", "program": "dft", "known_error": "In our tests on 21 metals, its reflectance near 633 nm missed the measured one by 4 percentage points in the median, but by 19 to 28 in copper, TiN and AuAl₂, and in an earlier test by 38 in VN."}, "notes": ["The spectrum is that of independent particles, without local fields or spin–orbit coupling. The free electrons' damping isn't calculated, but taken as 0.1 eV. The transitions between bands are smeared by 0.1 eV, and their lifetimes, which would smooth peaks and dips, are left out.", "A reflectance is a flat surface's at normal incidence, and the colour is that of its mirror reflection in daylight. They and ε are means over polarisations. The film is free-standing and has that mean ε, and the sunlight is AM1.5G. The sphere is far smaller than the wavelength, and a value for a range is a mean over photon energy.", "r²SCAN puts the filled d bands of Au too high, so any transitions from them begin too low, in a true metal by some tenths of an eV. These are the figures of the magnetic order that is given, and can change much with that order. The plasma energy and colour can be far off if the moments are false.", "The lowest plasmon is taken as the first energy at which ε₁ rises through zero with an ε₂ under 2, or under 5 if that zero is sharp. The strongest peak of energy loss can lie far higher. Over 8 eV ε₁ often grazes zero, so the plasmon can be many eV wide, and another zero could have counted. Its energy hasn't been tested against measurement."], "caution": "The crystal's structure or ground state is in some doubt; see the notes after the results.", "structure": {"cell": {"a": 3.257, "c": 8.173}, "sites": [["Sc", "1a", 0, 0, 0], ["Zr", "1a", 0, 0, 0.4524], ["Zr", "1b", 0.5, 0.5, 0.7167], ["Au", "1b", 0.5, 0.5, 0.2146]], "relaxed_in": "r²SCAN", "starting_structure": "a calculated one from the Alexandria database"}, "values": {"unscreened_plasma_energy_of_free_electrons_eV": 3.11, "least_unscreened_plasma_energy_over_polarisations_eV": 2.84, "polarisation_of_plasmon_and_onset": "across c", "lowest_plasmon_eV": 13.67, "interband_onset_eV": null, "reflectance_percent": {"450 nm": 51, "550 nm": 58, "633 nm": 65, "650 nm": 65}, "permittivity_at_633_nm": {"ε1": -9.9, "ε2": 21}, "interband_ε2": {"0.5 eV": 76, "0.75 eV": 53, "1 eV": 41, "1.25 eV": 37, "1.5 eV": 34, "2 eV": 20, "3 eV": 13, "5 eV": 7.1}, "plasmonic_quality_−ε1/ε2_at_633_nm": 0.47, "colour_CIELAB": {"L*": 81, "a*": 4, "b*": 6, "C*": 7}, "sunlight_absorbed_by_an_opaque_piece_percent": 38, "daylight_through_a_10_nm_film_percent": 26, "width_of_hyperbolic_range_eV": 0.0, "absorption_of_a_small_sphere_in_water_um2_per_um3": {"400 to 700 nm": 17, "700 to 1350 nm": 4.1}, "mean_interband_ε2_from_800_to_2500_nm": 45}, "ground_state": {"method": "r²SCAN", "program": "dft", "energy_above_hull_meV_per_atom": 93, "magnetic_order": "ferromagnetic", "kind_of_order_is_decided_in_this_method": false}, "notes_on_the_results": {"notes": ["The free electrons' plasma energy is 3.11 eV (3.2 across c and 2.8 along c). The plasmon is given for light polarised across c, where the crystal conducts best. That polarisation's ε₁ first rises through zero at 1.00 eV, but with an ε₂ of 40 that is too damped to count as a plasmon. The lowest zero that is sharp, or has little loss, is the plasmon at 13.67 eV.", "For light polarised across c, the ε₂ of the transitions between bands is already over 1 at 0.3 eV, the lowest energy that is looked at, so no onset is given. A clear window, in which it stays under 1 just above the plasmon, is looked for only where the plasmon lies under 5 eV.", "At 633 nm, depending on the polarisation, it reflects 63% across c and 69% along c, a contrast of 5 points by the unrounded values.", "The absorption of a small sphere of it in water has no strong, clear peak between 0.5 and 5 eV, but rises to 69 μm² per μm³ by 5 eV. The sphere's plasmon needs ε₁ near −3.5 and a small ε₂.", "From 0.33 eV to 0.63 eV, ε₁ is negative for one polarisation and positive for another, and that is the widest of several such stretches. But to count as hyperbolic it has to be larger in size than ε₂ in both, and no such range is 0.05 eV wide. Within that stretch it comes nearest at 0.41 eV, where ε is −27 + 105i across c and 8.5 + 104i along c.", "The remaining notes are on the crystal's structure and ground state.", "The magnetic order is undecided, since the lowest states are too close to rank with confidence. DFT often gives a metal weak moments that the real one lacks, so this one's may not be real."]}, "run_times": {"this_property": ["r²SCAN single point with independent-particle optics (4 atoms, 2,400 k-points, 600-point k-mesh for the optics, 70 bands, k·p interpolation between the k-points, spin-polarised): 1.8 min on 4 vCPUs (AMD EPYC)."]}}